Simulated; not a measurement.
{"formula": "Sn3AsSe2", "space_group": "C2/c", "property": "optical response and colour of a metal", "method": {"name": "r²SCAN+rVV10", "program": "dft", "known_error": "In our tests on 21 metals, its reflectance near 633 nm missed the measured one by 4 percentage points in the median, but by 19 to 28 in copper, TiN and AuAl₂, and in an earlier test by 38 in VN."}, "notes": ["The spectrum is that of independent particles, without local fields or spin–orbit coupling. The free electrons' damping isn't calculated, but taken as 0.1 eV. The transitions between bands are smeared by 0.1 eV, and their lifetimes, which would smooth peaks and dips, are left out.", "A reflectance is a flat surface's at normal incidence, and the colour is that of its mirror reflection in daylight. They and ε are means over polarisations. The film is free-standing and has that mean ε, and the sunlight is AM1.5G. The sphere is far smaller than the wavelength, and a value for a range is a mean over photon energy.", "The lowest plasmon is taken as the first energy at which ε₁ rises through zero with an ε₂ under 2, or under 5 if that zero is sharp. The strongest peak of energy loss can lie far higher. Over 8 eV ε₁ often grazes zero, so the plasmon can be many eV wide, and another zero could have counted. Its energy hasn't been tested against measurement."], "values": {"unscreened_plasma_energy_of_free_electrons_eV": 4.51, "least_unscreened_plasma_energy_over_polarisations_eV": 4.37, "polarisation_of_plasmon_and_onset": "none, as they are those of the mean ε", "lowest_plasmon_eV": 15.8, "interband_onset_eV": null, "reflectance_percent": {"450 nm": 66, "550 nm": 71, "633 nm": 65, "650 nm": 64}, "permittivity_at_633_nm": {"ε1": 14, "ε2": 51}, "interband_ε2": {"0.5 eV": 45, "0.75 eV": 19, "1 eV": 6.7, "1.25 eV": 12, "1.5 eV": 24, "2 eV": 53, "3 eV": 18, "5 eV": 4.0}, "colour_CIELAB": {"L*": 87, "a*": -4, "b*": 2, "C*": 5}, "sunlight_absorbed_by_an_opaque_piece_percent": 39, "daylight_through_a_10_nm_film_percent": 8, "width_of_hyperbolic_range_eV": 0.0, "absorption_of_a_small_sphere_in_water_um2_per_um3": {"400 to 700 nm": 8.6, "700 to 1350 nm": 3.9}, "mean_interband_ε2_from_800_to_2500_nm": 18}, "structure": {"cell": {"a": 7.287, "b": 12.53, "c": 7.122, "beta": 109.51}, "sites": [["Sn", "4c", 0.25, 0.25, 0], ["Sn", "8f", 0.2339, 0.0782, 0.4954], ["As", "4e", 0, 0.9155, 0.25], ["Se", "4e", 0, 0.2463, 0.25], ["Se", "4e", 0, 0.5857, 0.25]], "relaxed_in": "r²SCAN+rVV10", "starting_structure": "a calculated one from the Alexandria database"}, "ground_state": {"method": "r²SCAN+rVV10", "program": "dft", "energy_above_hull_meV_per_atom": 56, "magnetic_order": "none"}, "notes_on_the_results": {"notes": ["The free electrons' plasma energy is 4.51 eV (4.8 at 16° from c, 4.4 at 35° from a and 4.4 along b). The mean ε₁ first rises through zero at 1.00 eV, but with an ε₂ of 8.7 that is too damped to count as a plasmon. The lowest zero that is sharp, or has little loss, is the plasmon at 15.80 eV.", "Up to 8 eV, the mean ε₂ of the transitions between bands has a local peak of 53 at 2.0 eV. It is already over 1 at 0.3 eV, the lowest energy that is looked at, so no onset is given. A clear window, in which it stays under 1 just above the plasmon, is looked for only where the plasmon lies under 5 eV.", "At 633 nm, depending on the polarisation, the reflectance runs from 63 to 66%, a contrast of 3 points.", "Between 0.5 and 5 eV, a small sphere of it in water absorbs with its most prominent peak at 1.01 eV, where its cross-section for each volume is 9.2 μm² per μm³ and ε is −4.8 + 7.7i for the polarisation that absorbs most. By 5 eV that cross-section has risen further, to 121. The sphere's plasmon needs ε₁ near −3.5 and a small ε₂.", "From 0.93 eV to 1.06 eV, ε₁ is negative for one polarisation and positive for another, and that is the widest of several such stretches. But to count as hyperbolic it has to be larger in size than ε₂ in both, and no such range is 0.05 eV wide. Within that stretch it comes nearest at 0.99 eV, where ε is −6.9 + 8.0i at 4° from c and 6.6 + 8.5i nearly perpendicular to the bc plane."]}, "run_times": {"this_property": ["r²SCAN+rVV10 single point with independent-particle optics (12 atoms, 6×6×6 k-mesh, 175 bands, k·p interpolation between the k-points): 95 s on 16 vCPUs (Intel Xeon)."]}}